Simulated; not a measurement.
{"step": "HCOOH* → HCOO* + H*", "covered_by": "F*, 12 in the cell, or 11.6 a nm²", "face": "Ir(111)", "about": "Part of a network of reactions for the thermal atomic layer deposition of Ir on itself. The slab was cut from the crystal at rev-vdW-DF2's lattice (a = 3.859 Å), and is 11.1 Å thick, with its lowest 67% of atoms held. In rev-vdW-DF2's tests of this slab with Cl, CO and an adatom, a finer k-mesh than the energies' moved an energy of adsorption by up to 0.02 eV (1.0%), a wider cell (where the site was the same) by 0.05 eV (2.3%), and more held layers by 0.06 eV (2.9%), where the percentages are of those energies' mean size.", "method": "Plane-wave PAW DFT in our DFT code. rev-vdW-DF2 made the structures and vibrations, from starts that learned potentials proposed, and r²SCAN+rVV10, optB88-vdW and RPBE are single points on those structures. optB88-vdW is close kin to rev-vdW-DF2, so their agreement shows little. RPBE has no dispersion, so it binds large fragments too weakly, to the slab and to each other. A star marks what is adsorbed. Energies are electronic, with no zero-point energy unless they say so. PET-MAD ran with D3 dispersion. The slab is Ir96, with its lowest 64 atoms held, in a cell of 1.03 nm² by 27.5 Å, with a dipole correction. Its k-mesh is 2×2 shifted for structures and 3×3 shifted for energies, which are extrapolated from a Gaussian smearing of 0.2 eV. Each energy had a search for lower electronic states. rev-vdW-DF2's also tested for a magnet, and the other methods have spin only where it found one. In a bond or a structure the slab's atoms are marked (s) and the layer's (l), and z is from the slab's highest atom under the layer alone. Atoms count as bonded within 1.22 times the sum of their covalent radii plus 0.1 Å, and hollows of different stacking aren't told apart. Wavenumbers are with the slab held still, so by the reduced mass the stretch of a bond to one of its atoms is too low, by up to about half where that atom is much the lighter. The layer is held still too, so the stretch of a heavy atom's bond to one of its light atoms can be several times too low. The layer's copies are spectators, and whatever the equation names is added to them. Every structure has that same count, which stay whole on the slab but are arranged anew, and its energy is taken against the layer alone, as its own search arranged it, which needn't be the lowest way. What is added can squeeze the spectators into the rest of a small cell, which can cost more than on a wide face at this coverage. Only a metal atom that is added, bare or in a complex, may bond to spectators, and not if one of its ligands is their like. Any other bond to one counts as another species, and so as another step. Whether such a layer would form, or last at a process's temperature, isn't tested here. Each reactant and product is at its lowest found, in a cell of its own with the whole layer.", "the_layer_alone_in_rev-vdW-DF2": {"copies_by_their_bonds": {"F to 1 Ir": 12}}, "search": "The learned potential PET-MAD began 18 scans and 40 guesses with the bonds half made, tried tops in 112 further arrangements of the spectators, and refined the lowest. DFT tried 3 of its lowest paths, and a lower one may exist. Moves between sites, of the spectators too, are taken to be faster than the step.", "known_errors": ["Against 15 barriers of small molecules on Ru, Rh, Ir and NiAl, derived from measurements (three are those of functionals that match molecular beams, one of them RPBE), the mean absolute error was 0.41 eV (46% of the mean size) in rev-vdW-DF2, 0.50 (55%) in r²SCAN+rVV10, 0.35 (39%) in optB88-vdW and 0.16 (18%) in RPBE. On average rev-vdW-DF2 put the 7 from the gas 0.56 eV (77%) too low, the 5 splittings on the surface 0.29 eV (31%) too low and the 3 recombinations 0.28 eV (22%) too high. In rev-vdW-DF2, 29 differences between them of over 0.2 eV (0.87 on average) were 58% off, and 86% had the right sign. So rev-vdW-DF2 missed our pass mark (0.2 eV and 25%, with differences under 50% off and 85% right in sign). RPBE met it. Trends between faces are barely tested. No measured case had a halogen, a precursor or a large ligand, or was on Mo or a silicide.", "That check is of clean faces. Among spectators only two values were checked, water's binding among O on Ru and CO's barrier to burning among O on Rh (with 0.44 of a layer, against the measured 0.5), and the mean absolute error was 0.18 eV (20% of the mean size) in rev-vdW-DF2, 0.33 (37%) in r²SCAN+rVV10, 0.18 (21%) in optB88-vdW and 0.27 (30%) in RPBE. These are too few for a pass.", "A lower arrangement may exist. A fragment that is no step's reactant has seldom had such a start.", "Of 161 random states and tops on covered faces, a search twice as long from another seed found one lower by over 0.1 eV for 29 (18%), by 1.12 eV at most, and only a higher one for 25. It found one for 1 of the 2 that had none.", "In 14 random cases with no spin in the narrower cells, VASP's r²SCAN+rVV10 gave the saddles' heights over their two ends within 0.008 eV of this program's on average (1.0% of their mean size), and 0.04 eV at worst."], "outcome": "The top is a saddle that was converged on DFT's forces, with a negative curvature along its mode. DFT relaxations from its two sides gave the structures before and after it. Those could stop at 0.05 eV/Å, so either may be a shelf and no true minimum.", "top_above_the_reactants_eV": {"covered": {"rev-vdW-DF2": 1.0, "r²SCAN+rVV10": 1.03, "optB88-vdW": 1.07, "RPBE": 1.25, "range": "0.25 eV, 23% of their mean size (0.07 eV without RPBE)"}, "clean": {"rev-vdW-DF2": 0.39, "r²SCAN+rVV10": 0.41, "optB88-vdW": 0.37, "RPBE": 0.43}}, "top_above_the_free_molecule_eV": {"covered": {"rev-vdW-DF2": -0.7, "r²SCAN+rVV10": -1.02, "optB88-vdW": -0.73, "RPBE": 0.45, "range": "1.47 eV, 203% of their mean size (0.32 eV without RPBE)", "signs": "differ, but only by RPBE's"}, "clean": {"rev-vdW-DF2": -0.35, "r²SCAN+rVV10": -0.55, "optB88-vdW": -0.38, "RPBE": 0.37}}, "top_above_the_products_eV": {"covered": {"rev-vdW-DF2": 1.12, "r²SCAN+rVV10": 1.24, "optB88-vdW": 1.15, "RPBE": 1.0, "range": "0.24 eV, 21% of their mean size (0.12 eV without RPBE)"}, "clean": {"rev-vdW-DF2": 1.01, "r²SCAN+rVV10": 1.2, "optB88-vdW": 1.0, "RPBE": 0.85}}, "reaction_energy_eV": {"covered": {"rev-vdW-DF2": -0.12, "r²SCAN+rVV10": -0.21, "optB88-vdW": -0.08, "RPBE": 0.25, "range": "0.46 eV, 279% of their mean size (0.13 eV without RPBE)", "signs": "differ, but only by RPBE's"}, "clean": {"rev-vdW-DF2": -0.62, "r²SCAN+rVV10": -0.78, "optB88-vdW": -0.63, "RPBE": -0.43}}, "rise_of_the_top_from_the_clean_face_eV": {"rev-vdW-DF2": -0.36, "r²SCAN+rVV10": -0.48, "optB88-vdW": -0.35, "RPBE": 0.08, "range": "0.56 eV, 176% of their mean size (0.13 eV without RPBE)", "signs": "differ, but only by RPBE's"}, "rates": {"about": "By transition-state theory, at kT/h over the highest in free energy of the top and the two sides, with no tunnelling, diffusion or count of equivalent paths. Where two fragments meet, a constant is per site, and is to be multiplied by both coverages. The adsorbate's atoms vibrate harmonically on a rigid slab, with imaginary modes and those under 50 cm⁻¹ raised to that, which understates the entropy of what is loosely bound. They leave out the layer's own vibrations and the entropy of its arrangements.", "°C": [200, 300, 400], "forward": {"rev-vdW-DF2_zero_point_change_to_the_top_eV": -0.2, "rev-vdW-DF2_prefactor_over_the_top_at_300_°C_per_s": "3.2e+12", "log10_rate_constant_per_s": {"rev-vdW-DF2": [3.9, 5.4, 6.5], "r²SCAN+rVV10": [3.5, 5.2, 6.3], "optB88-vdW": [3.1, 4.8, 6.0], "RPBE": [1.2, 3.2, 4.7], "range": [2.7, 2.2, 1.8], "range_without_RPBE": [0.8, 0.6, 0.5]}}, "backward": {"rev-vdW-DF2_zero_point_change_to_the_top_eV": -0.11, "rev-vdW-DF2_prefactor_over_the_top_at_300_°C_per_s": "2.1e+13", "log10_rate_constant_per_s": {"rev-vdW-DF2": [2.5, 4.5, 5.8], "r²SCAN+rVV10": [1.2, 3.4, 4.9], "optB88-vdW": [2.2, 4.2, 5.6], "RPBE": [3.8, 5.5, 6.7], "range": [2.6, 2.1, 1.8], "range_without_RPBE": [1.3, 1.1, 0.9]}}, "from_the_gas": {"about": "Of an ideal gas that is trapped at every collision, and then either leaves or takes this step, on 15 sites a nm². It assumes a free way to where the path begins, which may be a ready hole in the layer, so the real chance may be orders of magnitude lower.", "collisions_per_site_and_s_at_10_Pa": [12000.0, 11000.0, 10000.0], "log10_chance_per_collision_if_the_way_in_is_free": {"rev-vdW-DF2": [0.0, 0.0, 0.0], "r²SCAN+rVV10": [0.0, 0.0, 0.0], "optB88-vdW": [0.0, 0.0, 0.0], "RPBE": [-8.3, -7.6, -7.0], "range": [8.3, 7.6, 7.0], "range_without_RPBE": [0.0, 0.0, 0.0]}}}, "in_rev-vdW-DF2": {"apart": {"HCOOH*": "O to 1 Ir", "H*": "H to 1 Ir", "HCOO*": "O to 1 Ir (×2)"}, "along_the_path": {"before": {"eV_against_the_top_on_the_structures_mesh": -0.67, "parting_O4–H5_Å": 1.0, "bonded": "O to 1 Ir"}, "top": {"eV_against_the_top_on_the_structures_mesh": 0.0, "parting_O4–H5_Å": 1.29, "bonded": "O to 1 Ir; H to 1 Ir"}, "after": {"eV_against_the_top_on_the_structures_mesh": -1.04, "parting_O4–H5_Å": 2.78, "bonded": "O to 1 Ir (×2); H to 1 Ir"}}, "at_the_top": {"bonds_to_the_slab_Å": {"O1–Ir(s)": [2.06], "H5–Ir(s)": [1.84]}, "own_bonds_Å": {"O1–C2": 1.25, "C2–H3": 1.1, "C2–O4": 1.3}, "bader_charge_e": 0.01, "bader_charges_e": {"O1": -1.0, "C2": 1.55, "H3": 0.17, "O4": -1.01, "H5": 0.3}, "work_function_eV": {"the_layer_alone": 8.29, "with_it": 7.47}, "wavenumbers_cm-1": "1217i 119 141 220 256 346 381 688 822 890 976 1229 1303 1487 3029", "to_the_nearest_spectators_Å": ["C2–F(l) 2.57", "O1–F(l) 2.75", "O1–F(l) 2.77"], "structure_Å": "O1 0.00 0.00 2.06; C2 -0.43 0.97 2.72; H3 -0.61 0.82 3.79; O4 -0.63 2.17 2.25; H5 0.38 2.44 1.48; Ir(s) 0.08 -0.03 0.00; Ir(s) 1.40 2.34 -0.06; F(l) -2.66 -0.01 1.90; F(l) -1.29 -2.42 1.89; F(l) 2.76 0.00 1.90"}}, "doubts": ["The barrier to getting through the layer from the gas has no estimate here, and may be what limits this step."], "run_times": ["a search for a fragment's layers with the learned potential PET-MAD (118 atoms): 2,085 s on 16 vCPUs (AMD EPYC).", "anneals by molecular dynamics, and relaxations with a learned potential, and not DFT (108 atoms): 127 s on one shared H100.", "relaxations with a learned potential, and not DFT (108 atoms): 1 s on one shared H100.", "rev-vdW-DF2 relaxation of a slab in our DFT code, 4 runs (108 atoms): 71 to 156 s each on 16 vCPUs (AMD EPYC).", "rev-vdW-DF2 single point on a slab in our DFT code, with a search for lower electronic states, 3 runs (108 to 113 atoms): 63 to 1,025 s each on 16 vCPUs (AMD EPYC).", "a search for a fragment's poses with the learned potential PET-MAD (101 atoms): 772 s on 16 vCPUs (AMD EPYC).", "a search for a step's saddles with the learned potential PET-MAD, 2 runs (101 to 113 atoms): 1,912 to 2,447 s each on 16 vCPUs (AMD EPYC, Intel Xeon).", "a search for a fragment's poses among spectators with the learned potential PET-MAD (113 atoms): 661 s on 16 vCPUs (Intel Xeon).", "rev-vdW-DF2 search for a saddle and its ends in our DFT code, with the learned potential PET-MAD choosing the steps (113 atoms): 1,965 s on 16 vCPUs (AMD EPYC).", "r²SCAN+rVV10 single point on a slab in our DFT code, with a search for lower electronic states, 2 runs (108 to 113 atoms): 305 to 761 s each on 16 vCPUs (AMD EPYC, Intel Xeon).", "optB88-vdW single point on a slab in our DFT code, with a search for lower electronic states, 2 runs (108 to 113 atoms): 67 to 311 s each on 16 vCPUs (AMD EPYC, Intel Xeon).", "RPBE single point on a slab in our DFT code, with a search for lower electronic states, 2 runs (108 to 113 atoms): 52 to 93 s each on 16 vCPUs (AMD EPYC).", "rev-vdW-DF2 force constants of an adsorbate by finite differences in our DFT code (113 atoms): 690 s on 16 vCPUs (AMD EPYC)."]}